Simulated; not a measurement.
{"formula": "BiMnRhO6", "space_group": "P4_2nm", "property": "Bader charges", "method": {"name": "r²SCAN+U (U = 1.7 eV on Mn), with Bader's analysis of the density", "program": "our DFT code", "known_error": "In our tests on over 100 crystals, our DFT code's and VASP's mean charges of an element differed by 0.01 e in the median, and by about 0.3 e at most, in perchlorates, where our DFT code's match a calculation with all the electrons."}, "notes": ["A Bader charge is not an oxidation state: in a salt it's usually smaller, and in an alloy it also counts how the atoms share the space.", "Our own script averages the atoms' charges, and gives any maximum of the density on a bond between two like atoms of a non-metal or metalloid to those atoms.", "Electrons between the atoms, as in an electride, count as an atom's unless the density has a maximum there.", "The values leave out spin–orbit coupling.", "The remaining notes are on the crystal's structure and ground state.", "r²SCAN+U can choose the wrong magnetic order, or give one to a crystal that really has none."], "caution": "The crystal's structure or ground state is in some doubt; see the notes after the results.", "values": {"mean_charges_e": {"Bi": 2.55, "Mn": 1.99, "Rh": 1.62, "O": -1.03}, "mean_basin_volumes_Å3": {"Bi": 12.9, "Mn": 7.2, "Rh": 11.3, "O": 11.8}}, "structure": {"cell": {"a": 4.656, "c": 9.428}, "sites": [["Bi", "2a", 0, 0, 0], ["Mn", "2a", 0, 0, 0.3328], ["Rh", "2a", 0, 0, 0.6678], ["O", "4c", 0.179, 0.179, 0.4942], ["O", "4c", 0.2019, 0.2019, 0.825], ["O", "4c", 0.198, 0.198, 0.1776]], "relaxed_in": "r²SCAN+U (U = 1.7 eV on Mn)", "starting_structure": "a calculated one from the Alexandria database"}, "ground_state": {"method": "r²SCAN+U", "program": "our DFT code", "energy_above_hull_meV_per_atom": 114, "magnetic_order": "ferromagnetic"}, "notes_on_the_results": {"notes": ["The remaining notes are on the crystal's structure and ground state.", "The crystal comes out as a metal with its U, which suits insulators: a U favours moments, and an order of charges or orbitals that would open a gap can be missed."]}, "run_times": {"this_property": ["Our DFT code, r²SCAN+U single point with Bader charges (18 atoms, 486 k-points, spin-polarised): 60 s on 16 vCPUs (AMD EPYC)."]}}